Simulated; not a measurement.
{"material": "LaAl₀.₇₅Sc₀.₂₅O₃/Ba₀.₅Sr₀.₅GeO₃ on SrTiO₃(001)", "family": "junctions of perovskite oxides", "design": {"substrate": "SrTiO3", "face": "001", "first": "LaAl0.75Sc0.25O3", "second": "Ba0.5Sr0.5GeO3"}, "junction": "LaAl₀.₇₅Sc₀.₂₅O₃/Ba₀.₅Sr₀.₅GeO₃ on SrTiO₃(001)", "structure": "perovskite", "substrate": "SrTiO₃", "face": "(001)", "method": {"program": "dft", "version": "0.2.0 for most permittivities and relaxations of superlattices", "settings": "PAW at 520 eV. Each layer is relaxed in r²SCAN as a strained bulk crystal. Its band edges are those of a dielectric-dependent hybrid, which is PBE0 with its share of exact exchange set once to the inverse of the layer's electronic permittivity in r²SCAN. r²SCAN adds the shifts from a finer k-mesh and from spin–orbit coupling. The potentials at the atoms of an r²SCAN superlattice line up the two layers, whose middles are held while the interfaces relax, and the barriers are the mean of its two interfaces'."}, "check_against_measurements": {"summary": "The barrier for holes was compared with five measured junctions (Schafranek et al., 2011; Treske et al., 2015; Baniecki et al., 2017; Kim et al., 2019; Hoffmann et al., 2026), which are too few for a verdict. Two of the five are photoemission values that their authors think 0.3 and 0.4 eV too small, and two more junctions were left out since laboratories disagree. Its mean error was 0.58 eV in a value, more than the measured values' mean size of 0.34 eV, and 0.43 eV in a change between two junctions, which beats predicting no change (0.73 eV) only through one of the five. Two barriers calculated as 1.1 eV were measured as 0.16 and 0.30 eV, and one calculated as −0.54 eV as 0.15 eV. HSE06, which hadn't been chosen beforehand, did better on the same five, with 0.37 eV in a value and 0.16 eV in a change. The barrier for electrons did worse than predicting no change, with a mean error of 1.2 eV on six junctions, whose values were derived from valence offsets and gaps, or from tunnelling fits that their authors call underestimates (Kim et al., 2017 and 2019; Cho et al., 2021). Alloys and the gaps are unchecked.", "properties": {"barrier for holes": {"bar": "missed, with too few cases, an error in a change of 0.43 eV, against a bar of 0.35 and 0.73 for predicting no change, and an error in a value of 0.58 eV, against a bar of 0.17", "least_change_taken_as_resolved": "0.75 eV"}}, "failed": {"barrier for electrons": "an error in a change of 0.83 eV, against a bar of 0.13 and 0.27 for predicting no change"}}, "warnings": "An alloy is one small ordered cell, the interfaces are undoped, and the atoms don't vibrate. Whether a layer could be grown, or would relax its strain, separate or take another structure, is untested. Each bulk layer keeps a centre of inversion, so a ferroelectric is calculated unpolarised. The superlattice's free planes can polarise. In five junctions with a titanate, barring their moves in the plane changed the r²SCAN line-up by up to 0.05 eV. Relaxed in the DFT code's r²SCAN, eleven alloys' lattice constants lay from 0.1% below to 0.8% above the interpolated ones, so an alloy's strains can be out by that much. Two B cations in equal amounts are in rock-salt order, whose gap may be far from a random alloy's. The layers share an AO plane at one interface and a BO₂ plane at the other, and the barriers are the mean of the two. Those planes leave no charge even where the cations' valences differ, so any electron gas is left out.", "definitions": "The barrier for electrons is the second layer's conduction edge less the first's, and that for holes is the first's valence edge less the second's. Of the four methods, the last is the result, and the only one that the check against measurements speaks of. The substrate only sets the lattice in the plane. Strain is positive under tension, against a lattice that in an alloy is interpolated linearly between calculated ones.", "barriers_from_the_first_layer_into_the_second_eV": {"r²SCAN": {"electrons": -4.403, "holes": 0.062}, "HSE06": {"electrons": -4.516, "holes": 0.173}, "dielectric-dependent hybrid": {"electrons": -4.665, "holes": -0.028}, "that hybrid with spin–orbit coupling": {"electrons": -4.668, "holes": -0.031}}, "calculated_alignment": "between straddling and staggered, as one barrier is under 0.1 eV", "layers": [{"material": "LaAl₀.₇₅Sc₀.₂₅O₃", "is_an_ordered_model_of_an_alloy": true, "strains_along_the_cell_vectors_in_the_plane_percent": [1.26, 1.26], "principal_strains_in_the_plane_percent": [1.26, 1.26], "strain_along_the_growth_percent": -0.69, "mean_bonds_A": {"Al–O": 1.93, "Sc–O": 2.064}, "mean_B_O_B_angles_degrees": {"in the plane": 162.9, "across the plane": 162.8}, "electronic_permittivity_r2scan": 4.47, "share_of_exact_exchange": 0.223, "orbitals_of_the_edges_r2scan": {"valence": {"O 2p": 0.933, "La 5p": 0.009, "La 5d": 0.043, "La 4f": 0.01}, "conduction": {"O 2s": 0.04, "O 2p": 0.048, "La 5d": 0.674, "La 4f": 0.231}}, "gap_eV": {"r²SCAN": 4.583, "HSE06": 5.605, "dielectric-dependent hybrid": 6.112, "that hybrid with spin–orbit coupling": 6.115}, "structure_before_relaxing_A": {"symbols": ["O", "O", "O", "O", "O", "O", "O", "O", "O", "O", "O", "O", "Al", "Al", "Al", "Sc", "La", "La", "La", "La"], "cell": [[5.524, 0.0, 0.0], [0.0, 5.524, 0.0], [0.0, 0.0, 7.657034]], "positions": [[1.2429, 1.5191, -0.191414], [4.0049, 1.2429, 0.191414], [1.5191, 4.2811, -0.191414], [4.2811, 4.0049, 0.191414], [0.276217, 0.0, 1.914259], [2.485783, 2.762, 1.914259], [1.2429, 1.5191, 4.019931], [4.0049, 1.2429, 3.637103], [1.5191, 4.2811, 4.019931], [4.2811, 4.0049, 3.637103], [-0.276217, 0.0, 5.742776], [3.038217, 2.762, 5.742776], [0.0, 0.0, 0.0], [2.762, 2.762, 0.0], [0.0, 0.0, 3.828517], [2.762, 2.762, 3.828517], [2.762, 0.0, 1.914259], [0.0, 2.762, 1.914259], [2.762, 0.0, 5.742776], [0.0, 2.762, 5.742776]]}, "structure_after_relaxing_A": {"symbols": ["O", "O", "O", "O", "O", "O", "O", "O", "O", "O", "O", "O", "Al", "Al", "Al", "Sc", "La", "La", "La", "La"], "cell": [[5.524, 0.0, 0.0], [0.0, 5.524, 0.0], [0.006828, 0.05521, 7.661596]], "positions": [[1.436899, 1.37551, 7.432902], [4.204449, 1.430508, 0.164171], [1.326379, 4.148702, 7.497425], [4.093929, 4.2037, 0.228694], [0.289424, 0.081759, 1.887525], [2.48357, 2.732942, 1.811436], [1.093432, 1.576587, 4.044787], [3.983291, 1.118242, 3.65869], [1.547537, 4.460969, 4.002906], [4.437396, 4.002623, 3.616809], [5.241404, -0.026548, 5.774071], [3.047258, 2.846269, 5.85016], [0.0, -0.0, 0.0], [2.762, 2.762, -0.0], [0.003414, 0.027605, 3.830798], [2.765414, 2.789605, 3.830798], [2.757638, -0.008678, 1.867897], [0.008068, 2.724718, 1.86314], [2.77319, 0.063889, 5.793699], [-0.00124, 2.854493, 5.798457]]}}, {"material": "Ba₀.₅Sr₀.₅GeO₃", "is_an_ordered_model_of_an_alloy": true, "strains_along_the_cell_vectors_in_the_plane_percent": [1.17, 1.17], "principal_strains_in_the_plane_percent": [1.17, 1.17], "strain_along_the_growth_percent": -1.13, "mean_bonds_A": {"Ge–O": 1.939}, "mean_B_O_B_angles_degrees": {"in the plane": 177.1, "across the plane": 180.0}, "electronic_permittivity_r2scan": 5.12, "share_of_exact_exchange": 0.195, "orbitals_of_the_edges_r2scan": {"valence": {"O 2p": 1.0}, "conduction": {"O 2s": 0.239, "Ge 4s": 0.751}}, "gap_eV": {"r²SCAN": 0.242, "HSE06": 1.263, "dielectric-dependent hybrid": 1.419, "that hybrid with spin–orbit coupling": 1.416}, "structure_before_relaxing_A": {"symbols": ["O", "O", "O", "O", "O", "O", "O", "O", "O", "O", "O", "O", "Ge", "Ge", "Ge", "Ge", "Ba", "Sr", "Ba", "Sr"], "cell": [[5.524, 0.0, 0.0], [0.0, 5.524, 0.0], [0.0, 0.0, 7.667203]], "positions": [[1.2429, 1.5191, -0.191695], [4.0049, 1.2429, 0.191695], [1.5191, 4.2811, -0.191695], [4.2811, 4.0049, 0.191695], [0.276178, 0.0, 1.916801], [2.485822, 2.762, 1.916801], [1.2429, 1.5191, 4.025296], [4.0049, 1.2429, 3.641906], [1.5191, 4.2811, 4.025296], [4.2811, 4.0049, 3.641906], [-0.276178, 0.0, 5.750402], [3.038178, 2.762, 5.750402], [0.0, 0.0, 0.0], [2.762, 2.762, 0.0], [0.0, 0.0, 3.833601], [2.762, 2.762, 3.833601], [2.762, 0.0, 1.916801], [0.0, 2.762, 1.916801], [2.762, 0.0, 5.750402], [0.0, 2.762, 5.750402]]}, "structure_after_relaxing_A": {"symbols": ["O", "O", "O", "O", "O", "O", "O", "O", "O", "O", "O", "O", "Ge", "Ge", "Ge", "Ge", "Ba", "Sr", "Ba", "Sr"], "cell": [[5.524, 0.0, 0.0], [0.0, 5.524, 0.0], [0.0, 0.0, 7.634013]], "positions": [[1.346247, 1.415756, 7.633756], [4.177708, 1.415704, 0.000515], [1.346292, 4.108296, 7.633498], [4.177753, 4.108244, 0.000257], [0.000434, -0.000229, 1.908503], [2.761288, 2.762151, 1.908503], [1.346247, 1.415756, 3.817263], [4.177708, 1.415704, 3.816492], [1.346292, 4.108296, 3.817521], [4.177753, 4.108244, 3.81675], [5.523566, 0.000229, 5.72551], [2.762712, 2.761849, 5.72551], [0.0, 0.0, 0.0], [2.762, 2.762, 0.0], [0.0, 0.0, 3.817006], [2.762, 2.762, 3.817006], [2.761997, 1.2e-05, 1.908503], [8e-05, 2.762043, 1.908503], [2.762003, -1.2e-05, 5.72551], [-8e-05, 2.761957, 5.72551]]}}], "superlattice": {"thicknesses_A": {"Ba₀.₅Sr₀.₅GeO₃": 21.0, "LaAl₀.₇₅Sc₀.₂₅O₃": 24.9}, "atoms_held": [1, 3, 6, 8, 11, 14, 17, 20, 23, 26, 29, 31, 34, 36, 39, 42, 45, 48, 51, 53, 56, 59, 63, 66, 70, 73, 76, 79, 82, 85, 89, 92, 95, 98, 102, 105, 108, 111, 115, 118], "structure_before_relaxing_A": {"symbols": ["O", "O", "O", "O", "O", "O", "O", "O", "O", "O", "O", "O", "O", "O", "O", "O", "O", "O", "O", "O", "O", "O", "O", "O", "O", "O", "O", "O", "O", "O", "O", "O", "O", "Ge", "Ge", "Ge", "Ge", "Ge", "Ge", "Ge", "Ge", "Ge", "Ge", "Ge", "Ba", "Ba", "Ba", "Sr", "Sr", "Sr", "Ba", "Ba", "Sr", "Sr", "Sr", "O", "O", "O", "O", "O", "O", "O", "O", "O", "O", "O", "O", "O", "O", "O", "O", "O", "O", "O", "O", "O", "O", "O", "O", "O", "O", "O", "O", "O", "O", "O", "O", "O", "O", "O", "O", "O", "O", "O", "Al", "Al", "Al", "Al", "Al", "Al", "Al", "Al", "Al", "Al", "Sc", "Sc", "Sc", "La", "La", "La", "La", "La", "La", "La", "La", "La", "La", "La", "La", "La"], "cell": [[5.524, 0.0, 0.0], [0.0, 5.524, 0.0], [0.022191, 0.179432, 45.893723]], "positions": [[1.368438, 1.595188, 45.893466], [1.346247, 1.415756, 7.633756], [1.346247, 1.415756, 15.267769], [4.177708, 1.415704, 7.634528], [4.177708, 1.415704, 15.268541], [1.368483, 4.287728, 45.893208], [1.346292, 4.108296, 7.633498], [1.346292, 4.108296, 15.267511], [4.177753, 4.108244, 7.63427], [4.177753, 4.108244, 15.268283], [5.524434, 5.523771, 1.908503], [5.524434, 5.523771, 9.542516], [5.524434, 5.523771, 17.176529], [2.761288, 2.762151, 1.908503], [2.761288, 2.762151, 9.542516], [2.761288, 2.762151, 17.176529], [1.346247, 1.415756, 3.817263], [1.346247, 1.415756, 11.451276], [1.346247, 1.415756, 19.085289], [4.177708, 1.415704, 3.816492], [4.177708, 1.415704, 11.450505], [4.177708, 1.415704, 19.084518], [1.346292, 4.108296, 3.817521], [1.346292, 4.108296, 11.451534], [1.346292, 4.108296, 19.085547], [4.177753, 4.108244, 3.81675], [4.177753, 4.108244, 11.450763], [4.177753, 4.108244, 19.084776], [5.523566, 5.524229, 5.72551], [5.523566, 5.524229, 13.359523], [2.762712, 2.761849, 5.72551], [2.762712, 2.761849, 13.359523], [2.762712, 2.761849, 20.993536], [0.0, 0.0, 0.0], [5.524, 5.524, 7.634013], [5.524, 5.524, 15.268026], [2.762, 2.762, 7.634013], [2.762, 2.762, 15.268026], [5.524, 5.524, 3.817006], [5.524, 5.524, 11.451019], [5.524, 5.524, 19.085032], [2.762, 2.762, 3.817006], [2.762, 2.762, 11.451019], [2.762, 2.762, 19.085032], [2.761997, 5.524012, 1.908503], [2.761997, 5.524012, 9.542516], [2.761997, 5.524012, 17.176529], [5.52408, 2.762043, 1.908503], [5.52408, 2.762043, 9.542516], [5.52408, 2.762043, 17.176529], [2.762003, 5.523988, 5.72551], [2.762003, 5.523988, 13.359523], [5.52392, 2.761957, 5.72551], [5.52392, 2.761957, 13.359523], [5.52392, 2.761957, 20.993536], [1.431778, 1.334102, 22.680241], [1.438606, 1.389312, 30.341837], [1.445434, 1.444522, 38.003433], [4.206156, 1.44431, 23.073106], [4.212984, 1.49952, 30.734702], [4.219812, 1.55473, 38.396298], [4.204449, 1.430508, 0.164171], [1.321258, 4.107294, 22.744764], [1.328086, 4.162504, 30.40636], [1.334914, 4.217714, 38.067956], [4.095636, 4.217502, 23.137629], [4.102464, 4.272712, 30.799225], [4.109292, 4.327922, 38.460821], [4.093929, 4.2037, 0.228694], [0.291131, 5.619561, 24.79646], [0.297959, 0.150771, 32.458056], [0.304787, 0.205981, 40.119652], [2.485277, 2.746744, 24.720371], [2.492105, 2.801954, 32.381967], [2.498933, 2.857164, 40.043563], [1.095139, 1.590389, 26.953722], [1.101967, 1.645599, 34.615318], [1.108795, 1.700809, 42.276914], [3.984998, 1.132044, 26.567625], [3.991826, 1.187254, 34.229221], [3.998654, 1.242464, 41.890817], [1.549244, 4.474771, 26.911841], [1.556072, 4.529981, 34.573437], [1.5629, 4.585191, 42.235033], [4.439103, 4.016425, 26.525744], [4.445931, 4.071635, 34.18734], [4.452759, 4.126845, 41.848936], [5.236283, 5.456044, 21.02141], [5.243111, 5.511254, 28.683006], [5.249939, 5.566464, 36.344602], [5.256767, 5.621674, 44.006198], [3.048965, 2.860071, 28.759095], [3.055793, 2.915281, 36.420691], [3.062621, 2.970491, 44.082287], [5.525707, 5.537802, 22.908935], [5.532535, 5.593012, 30.570531], [5.539363, 5.648222, 38.232127], [2.763707, 2.775802, 22.908935], [2.770535, 2.831012, 30.570531], [2.777363, 2.886222, 38.232127], [2.762, 2.762, -0.0], [5.529121, 5.565407, 26.739733], [5.535949, 5.620617, 34.401329], [5.542777, 5.675827, 42.062925], [2.767121, 2.803407, 26.739733], [2.773949, 2.858617, 34.401329], [2.780777, 2.913827, 42.062925], [2.759345, 5.529124, 24.776832], [2.766173, 5.584334, 32.438428], [2.773001, 5.639544, 40.100024], [5.533775, 2.73852, 24.772075], [0.016603, 2.79373, 32.433671], [0.023431, 2.84894, 40.095267], [2.768069, 5.546481, 21.041038], [2.774897, 5.601691, 28.702634], [2.781725, 5.656901, 36.36423], [2.788553, 0.188111, 44.025826], [5.524467, 2.868295, 28.707392], [5.531295, 2.923505, 36.368988], [5.538123, 2.978715, 44.030584]]}, "structure_after_relaxing_A": {"symbols": ["O", "O", "O", "O", "O", "O", "O", "O", "O", "O", "O", "O", "O", "O", "O", "O", "O", "O", "O", "O", "O", "O", "O", "O", "O", "O", "O", "O", "O", "O", "O", "O", "O", "Ge", "Ge", "Ge", "Ge", "Ge", "Ge", "Ge", "Ge", "Ge", "Ge", "Ge", "Ba", "Ba", "Ba", "Sr", "Sr", "Sr", "Ba", "Ba", "Sr", "Sr", "Sr", "O", "O", "O", "O", "O", "O", "O", "O", "O", "O", "O", "O", "O", "O", "O", "O", "O", "O", "O", "O", "O", "O", "O", "O", "O", "O", "O", "O", "O", "O", "O", "O", "O", "O", "O", "O", "O", "O", "O", "Al", "Al", "Al", "Al", "Al", "Al", "Al", "Al", "Al", "Al", "Sc", "Sc", "Sc", "La", "La", "La", "La", "La", "La", "La", "La", "La", "La", "La", "La", "La"], "cell": [[5.524, 0.0, 0.0], [0.0, 5.524, 0.0], [0.022191, 0.179432, 45.893723]], "positions": [[1.407095, 1.504099, 45.745544], [1.346247, 1.415756, 7.633756], [1.34307, 1.417802, 15.264474], [4.177708, 1.415704, 7.634528], [4.176918, 1.421664, 15.296696], [1.346805, 4.29436, 45.774684], [1.346292, 4.108296, 7.633498], [1.340299, 4.109063, 15.272695], [4.177753, 4.108244, 7.63427], [4.175913, 4.109212, 15.303567], [5.562732, 5.525391, 1.921778], [5.524434, 5.523771, 9.542516], [5.560571, 5.543748, 17.202216], [2.71275, 2.75291, 1.927358], [2.761288, 2.762151, 9.542516], [2.696645, 2.757777, 17.2006], [1.336971, 1.414129, 3.836803], [1.346247, 1.415756, 11.451276], [1.388793, 1.386953, 19.228254], [4.177003, 1.409003, 3.803122], [4.177708, 1.415704, 11.450505], [4.140321, 1.381585, 19.105923], [1.34344, 4.112065, 3.832083], [1.346292, 4.108296, 11.451534], [1.404976, 4.168217, 19.210209], [4.181431, 4.106519, 3.800032], [4.177753, 4.108244, 11.450763], [4.171098, 4.122667, 19.064365], [5.515468, 5.521456, 5.733795], [5.523566, 5.524229, 13.359523], [2.773442, 2.761771, 5.724337], [2.762712, 2.761849, 13.359523], [2.881066, 2.80818, 20.957313], [-0.014676, -0.007385, 0.002627], [5.524, 5.524, 7.634013], [5.528414, 5.527294, 15.277127], [2.762, 2.762, 7.634013], [2.754881, 2.762883, 15.276623], [5.52753, 5.522965, 3.823724], [5.524, 5.524, 11.451019], [5.515225, 5.523335, 19.124633], [2.753548, 2.759441, 3.802228], [2.762, 2.762, 11.451019], [2.784764, 2.767535, 19.11998], [2.762031, 5.52295, 1.917076], [2.761997, 5.524012, 9.542516], [2.761167, 5.527112, 17.195362], [5.524978, 2.761128, 1.952385], [5.52408, 2.762043, 9.542516], [5.526824, 2.762818, 17.187417], [2.76258, 5.522924, 5.724664], [2.762003, 5.523988, 13.359523], [5.519891, 2.761451, 5.729254], [5.52392, 2.761957, 13.359523], [5.528254, 2.76368, 21.026266], [1.465287, 1.312186, 22.732894], [1.438606, 1.389312, 30.341837], [1.464311, 1.428995, 38.026518], [4.182238, 1.418478, 22.966551], [4.212984, 1.49952, 30.734702], [4.245102, 1.582993, 38.387077], [4.224368, 1.409015, -0.009825], [1.361518, 4.136733, 22.789508], [1.328086, 4.162504, 30.40636], [1.318112, 4.202487, 38.085753], [4.100306, 4.216179, 23.001997], [4.102464, 4.272712, 30.799225], [4.086745, 4.355138, 38.449684], [4.143625, 4.173726, 0.000173], [0.22213, 5.622431, 24.775518], [0.297959, 0.150771, 32.458056], [0.262949, 0.191027, 40.115749], [2.554531, 2.753954, 24.691558], [2.492105, 2.801954, 32.381967], [2.538252, 2.857197, 40.047917], [1.07012, 1.607858, 26.902769], [1.101967, 1.645599, 34.615318], [1.081569, 1.734034, 42.204853], [3.950611, 1.096649, 26.581265], [3.991826, 1.187254, 34.229221], [3.983324, 1.218065, 41.9488], [1.567096, 4.492927, 26.869203], [1.556072, 4.529981, 34.573437], [1.610727, 4.628709, 42.17708], [4.469485, 3.980731, 26.51847], [4.445931, 4.071635, 34.18734], [4.487115, 4.109724, 41.924912], [5.384356, 5.509728, 20.95729], [5.255698, 5.507546, 28.673833], [5.249939, 5.566464, 36.344602], [5.392227, 5.649801, 43.999938], [3.038638, 2.862695, 28.74881], [3.055793, 2.915281, 36.420691], [2.91359, 2.930563, 44.100978], [5.556079, 5.533246, 22.895692], [5.532535, 5.593012, 30.570531], [5.53106, 5.6533, 38.228827], [2.746932, 2.766414, 22.855735], [2.770535, 2.831012, 30.570531], [2.788056, 2.893399, 38.232998], [2.790705, 2.76319, 0.052686], [5.519626, 5.561542, 26.719582], [5.535949, 5.620617, 34.401329], [5.564092, 5.681561, 42.029323], [2.77196, 2.798874, 26.71602], [2.773949, 2.858617, 34.401329], [2.778134, 2.916905, 42.072717], [2.756046, 5.523113, 24.74068], [2.766173, 5.584334, 32.438428], [2.767167, 5.659894, 40.09807], [5.5384, 2.737181, 24.71192], [0.016603, 2.79373, 32.433671], [0.035734, 2.870947, 40.097062], [2.7778, 5.519493, 21.076167], [2.773279, 5.599587, 28.688454], [2.781725, 5.656901, 36.36423], [2.793054, 0.185462, 44.028767], [5.524595, 2.867846, 28.687045], [5.531295, 2.923505, 36.368988], [5.532505, 2.953888, 44.052419]]}}, "run_times": ["r²SCAN relaxation of a strained layer in the DFT code, 4 runs (20 atoms): 21 to 68 s each on 16 vCPUs (AMD EPYC, Intel Xeon).", "r²SCAN bands and permittivity of a strained layer in the DFT code, 2 runs (20 atoms): 88 to 205 s each on 16 vCPUs (AMD EPYC, Intel Xeon).", "r²SCAN, HSE06, dielectric-dependent hybrid and spin–orbit levels of a strained layer in the DFT code, 2 runs (20 atoms): 240 to 270 s each on 16 vCPUs (Intel Xeon).", "r²SCAN relaxation of the superlattice (120 atoms): 315 s on 16 vCPUs (Intel Xeon)."]}